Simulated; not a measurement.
{"formula": "LiYb2Fe2N3", "space_group": "C2/c", "property": "band gap", "method": {"name": "HSE06, without phonons or spin–orbit coupling", "program": "dft", "known_error": "In our tests on 44 magnetic insulators of 3d metals, HSE06 missed the measured gap, mostly an edge of absorption, by 0.7 eV on average, and was usually too wide."}, "notes": ["HSE06's band edges were sought on its k-mesh, at points where the ground state's bands lie at or near their edges, and where its own levels pointed to a narrower gap. So a place that symmetry doesn't fix is usually taken from those bands, and is only rough.", "HSE06 can open a false gap in a magnetic chalcogenide, pnictide or intermetallic compound of V, Cr, Fe, Co or Ni that is really a metal, or make a real gap far too wide: in one of our tests three times the measured one.", "HSE06 with spin–orbit coupling isn't set up here for magnets.", "Spin–orbit coupling, which is left out, may change this gap.", "Coordinates of k are in the reciprocal axes of the conventional cell.", "The remaining notes are on the crystal's structure and ground state.", "r²SCAN binds trivalent Yb too weakly, by about 0.6 eV for each Yb atom beyond its usual error, and divalent YbCl₂ by 0.4, in our tests against measurement.", "r²SCAN can give a metal moments that are too large, or that the real one lacks, and can choose the wrong order."], "caution": "The crystal's structure or ground state is in some doubt; see the notes after the results.", "structure": {"cell": {"a": 6.191, "b": 10.727, "c": 6.204, "beta": 94.3}, "sites": [["Li", "4e", 0, 0.1858, 0.25], ["Yb", "8f", 0.2422, 0.0651, 0.9055], ["Fe", "8f", 0.1242, 0.2985, 0.606], ["N", "4e", 0, 0.5701, 0.25], ["N", "8f", 0.1369, 0.1284, 0.5333]], "relaxed_in": "r²SCAN", "starting_structure": "a guess, made by putting other elements into another crystal's structure, and relaxing or resizing it with learned potentials"}, "values": {"band_gap_eV": 0.63, "gap_type": "indirect", "valence_top_at": "near k = (0.4, 0, −0.4)", "conduction_bottom_at": "near k = (0.25, 0.99, −0.47)", "least_direct_gap_eV": 0.81, "least_direct_gap_at": "near k = (0.26, 0.92, −0.49)", "band_gap_with_spin_orbit_eV": null}, "ground_state": {"method": "r²SCAN", "program": "dft", "energy_above_hull_meV_per_atom": 84, "band_gap_eV": 0.0, "band_gap_with_spin_orbit_eV": 0.0, "magnetic_order": "antiferromagnetic"}, "notes_on_the_results": {"notes": ["The structure was relaxed as a metal's, since r²SCAN leaves it no gap.", "The remaining notes are on the crystal's structure and ground state.", "r²SCAN puts ytterbium's filled 4f states too high, which often closes a gap. In that functional the crystal's electrons nearly fill whole bands, so the real one may well be a semiconductor.", "Spin–orbit coupling takes the ground state's density of states at the Fermi level from 0.20 to 1.21 per eV per atom. So large a change may come from a sharp peak, and is then unreliable."]}, "run_times": {"this_property": ["HSE06 single point with band energies, 5 runs (16 atoms, 80 k-points, spin-polarised): from 8.7 min to 26 min (both of those: bands at 5 k-points) on 16 vCPUs, summing to 88 min.", "PBEsol+U single point, 2 runs (16 atoms, 18 k-points, spin-polarised): 78 to 79 s each on 4 vCPUs (Intel Xeon).", "PBEsol+U search for the lowest filling of the orbitals (16 atoms, 18 k-points, spin-polarised, light settings): 1.9 min on 4 vCPUs (Intel Xeon).", "Together these used 24 vCPU-hours."]}}